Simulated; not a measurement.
{"series": "HfCpCl3* → HfCpCl2* + Cl* (Cp is cyclopentadienyl, C5H5), on the clean faces of conductors", "what_changes": "the face", "about": "These values are gathered from the members' own records, and the series may have further members that aren't given here. A pair of members is compared in the methods that have both. The methods disagree on it if two put it in opposite orders, each by more than any stated margin, and it's otherwise too close to tell if one is within that margin. Signs are counted likewise. A percentage is null where the mean size is within the margin. Agreement between methods doesn't show that they're right.", "quantities": [{"quantity": "the reaction's energy, in eV", "methods_and_checks": ["Plane-wave PAW DFT. rev-vdW-DF2 made the structures and vibrations, from starts that learned potentials proposed, and r²SCAN+rVV10, optB88-vdW and RPBE are single points on those structures. optB88-vdW is close kin to rev-vdW-DF2, so their agreement shows little, and RPBE has no dispersion, so it binds large fragments too weakly. A star marks what is adsorbed. Each fragment is alone in its cell on a clean face, where a film that grows is crowded and rough. Energies are electronic, with no zero-point energy unless they say so. Against 9 binding energies of H, O and small molecules on Ru, Rh and Ir, derived from measurements, the mean absolute error was 0.33 eV (29% of the mean size) in rev-vdW-DF2, 0.49 (43%) in r²SCAN+rVV10, 0.33 (29%) in optB88-vdW and 0.29 (25%) in RPBE. In rev-vdW-DF2, all of them were too strong. RPBE's error is mostly that of NH₃ and two alkanes, which it binds too weakly or not at all. In rev-vdW-DF2, 7 differences between them of over 0.2 eV (0.61 on average) were 25% off, and 100% had the right sign. So rev-vdW-DF2 missed our pass mark (0.2 eV and 25%, with differences under 50% off and 85% right in sign). Trends between faces are barely tested. No measured case had a halogen, a precursor or a large ligand, or was on Mo or a compound. In all 26 whole reactions that were checked against tabulated enthalpies (of metal halides, carbonyls and RuO₄), all four methods put the way from the gaseous precursor to the film too far uphill, by a mean 1.6 to 1.9 eV a molecule (47% to 57% of the mean size). Their spread doesn't show this error, and how it's shared among the steps is unknown."], "members": [{"member": "HfN(100)", "rev-vdW-DF2": -0.01, "r²SCAN+rVV10": -0.07, "optB88-vdW": -0.04, "RPBE": -0.37}, {"member": "HfSi(210)", "rev-vdW-DF2": -0.31, "r²SCAN+rVV10": -0.36, "optB88-vdW": -0.34, "RPBE": -0.62}], "agreement": {"margin": 0.05, "all methods but RPBE": {"on_each_member's_sign": {"agree": 1, "disagree": 0, "too_close_to_tell": 1}, "on_each_pair's_order": {"agree": 1, "disagree": 0}}, "all methods": {"on_each_member's_sign": {"agree": 1, "disagree": 0, "too_close_to_tell": 1}, "on_each_pair's_order": {"agree": 1, "disagree": 0}}, "r²SCAN+rVV10 against rev-vdW-DF2": {"on_each_member's_sign": {"agree": 1, "disagree": 0, "too_close_to_tell": 1}, "on_each_pair's_order": {"agree": 1, "disagree": 0}, "mean_difference": -0.055, "mean_absolute_difference_as_percent_of_the_mean_size": 34.4, "mean_absolute_difference_in_changes_between_members_as_percent_of_their_mean_size": 3.3}, "optB88-vdW against rev-vdW-DF2": {"on_each_member's_sign": {"agree": 1, "disagree": 0, "too_close_to_tell": 1}, "on_each_pair's_order": {"agree": 1, "disagree": 0}, "mean_difference": -0.03, "mean_absolute_difference_as_percent_of_the_mean_size": 18.8, "mean_absolute_difference_in_changes_between_members_as_percent_of_their_mean_size": 0.0}, "RPBE against rev-vdW-DF2": {"on_each_member's_sign": {"agree": 1, "disagree": 0, "too_close_to_tell": 1}, "on_each_pair's_order": {"agree": 1, "disagree": 0}, "mean_difference": -0.335, "mean_absolute_difference_as_percent_of_the_mean_size": 209.4, "mean_absolute_difference_in_changes_between_members_as_percent_of_their_mean_size": 16.7}}}, {"quantity": "the barrier, as the rise from the reactants to the highest of them, the top and the products, in eV", "methods_and_checks": ["Plane-wave PAW DFT. rev-vdW-DF2 made the structures and vibrations, from starts that learned potentials proposed, and r²SCAN+rVV10, optB88-vdW and RPBE are single points on those structures. optB88-vdW is close kin to rev-vdW-DF2, so their agreement shows little, and RPBE has no dispersion, so it binds large fragments too weakly. A star marks what is adsorbed. Each fragment is alone in its cell on a clean face, where a film that grows is crowded and rough. Energies are electronic, with no zero-point energy unless they say so. Against 15 barriers of small molecules on Ru, Rh, Ir and NiAl, derived from measurements (three are those of functionals that match molecular beams, one of them RPBE), the mean absolute error was 0.41 eV (46% of the mean size) in rev-vdW-DF2, 0.50 (55%) in r²SCAN+rVV10, 0.35 (39%) in optB88-vdW and 0.16 (18%) in RPBE. On average rev-vdW-DF2 put the 7 from the gas 0.56 eV (77%) too low, the 5 splittings on the surface 0.29 eV (31%) too low and the 3 recombinations 0.28 eV (22%) too high. In rev-vdW-DF2, 29 differences between them of over 0.2 eV (0.87 on average) were 58% off, and 86% had the right sign. So rev-vdW-DF2 missed our pass mark (0.2 eV and 25%, with differences under 50% off and 85% right in sign). RPBE met it. Trends between faces are barely tested. No measured case had a halogen, a precursor or a large ligand, or was on Mo or a silicide. In all 26 whole reactions that were checked against tabulated enthalpies (of metal halides, carbonyls and RuO₄), all four methods put the way from the gaseous precursor to the film too far uphill, by a mean 1.6 to 1.9 eV a molecule (47% to 57% of the mean size). Their spread doesn't show this error, and how it's shared among the steps is unknown."], "members": [{"member": "HfN(100)", "rev-vdW-DF2": 0.31, "r²SCAN+rVV10": 0.32, "optB88-vdW": 0.3, "RPBE": 0.3}, {"member": "HfSi(210)", "rev-vdW-DF2": 0.38, "r²SCAN+rVV10": 0.45, "optB88-vdW": 0.41, "RPBE": 0.53}], "agreement": {"margin": 0.05, "all methods but RPBE": {"on_each_member's_sign": {"agree": 2, "disagree": 0}, "on_each_pair's_order": {"agree": 1, "disagree": 0}}, "all methods": {"on_each_member's_sign": {"agree": 2, "disagree": 0}, "on_each_pair's_order": {"agree": 1, "disagree": 0}}, "r²SCAN+rVV10 against rev-vdW-DF2": {"on_each_member's_sign": {"agree": 2, "disagree": 0}, "on_each_pair's_order": {"agree": 1, "disagree": 0}, "mean_difference": 0.04, "mean_absolute_difference_as_percent_of_the_mean_size": 11.6, "mean_absolute_difference_in_changes_between_members_as_percent_of_their_mean_size": 85.7}, "optB88-vdW against rev-vdW-DF2": {"on_each_member's_sign": {"agree": 2, "disagree": 0}, "on_each_pair's_order": {"agree": 1, "disagree": 0}, "mean_difference": 0.01, "mean_absolute_difference_as_percent_of_the_mean_size": 5.8, "mean_absolute_difference_in_changes_between_members_as_percent_of_their_mean_size": 57.1}, "RPBE against rev-vdW-DF2": {"on_each_member's_sign": {"agree": 2, "disagree": 0}, "on_each_pair's_order": {"agree": 1, "disagree": 0}, "mean_difference": 0.07, "mean_absolute_difference_as_percent_of_the_mean_size": 23.2, "mean_absolute_difference_in_changes_between_members_as_percent_of_their_mean_size": 228.6}}}]}